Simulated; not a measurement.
{"formula": "V4Pt5Au", "space_group": "P4/mmm", "property": "plasma frequency and Fermi velocity", "method": {"name": "r²SCAN", "program": "The DFT code and BoltzTraP2 26.3.1", "known_error": "In our tests on 28 metals, its plasma frequencies missed the measured ones by 13% in the median and were mostly too high, most of all in the magnets Fe and FeSn, at 1.7 and 2.6 times the measured."}, "notes": ["BoltzTraP2 interpolated the bands from 1235 irreducible k-points. The sums over the Fermi surface are at 300 K, without spin–orbit coupling. The plasma frequency is Drude's, unscreened. All electrons are taken to have one mean free path λ, which isn't calculated. Correlations that make electrons heavier are left out.", "These are the figures of the magnetic order that is given, and can change much with that order."], "caution": "The crystal's structure or ground state is in some doubt; see the notes after the results.", "structure": {"cell": {"a": 2.728, "c": 19.7}, "sites": [["V", "2g", 0, 0, 0.098], ["V", "2g", 0, 0, 0.2937], ["Pt", "1c", 0.5, 0.5, 0], ["Pt", "2h", 0.5, 0.5, 0.1958], ["Pt", "2h", 0.5, 0.5, 0.3852], ["Au", "1b", 0, 0, 0.5]], "relaxed_in": "r²SCAN", "starting_structure": "a calculated one from the Alexandria database"}, "values": {"plasma_frequency_eV": 4.21, "rms_fermi_velocity_1e5_m_per_s": 3.99, "resistivity_times_mean_free_path_1e-16_ohm_m2": 12.0, "lowest_plasma_frequency_eV": 2.83, "highest_plasma_frequency_eV": 4.76, "resistivity_times_mean_free_path_along_best_axis_1e-16_ohm_m2": 9.47, "resistivity_times_mean_free_path_along_worst_axis_1e-16_ohm_m2": 25.9}, "ground_state": {"method": "r²SCAN", "program": "dft", "energy_above_hull_meV_per_atom": 49, "magnetic_order": "antiferromagnetic"}, "notes_on_the_results": {"notes": ["The plasma frequency is 4.76 eV in the ab plane and 2.83 along c, with a root mean square of 4.21. On their own k-mesh, these sums have 0.62 states per eV and atom at the Fermi level.", "The resistivity times λ is 9.47 × 10⁻¹⁶ Ω m² in the ab plane and 25.9 along c, with a harmonic mean of 12.0.", "The remaining notes are on the crystal's structure and ground state.", "Only some starts reach its moments, and DFT often gives such a metal moments that the real one lacks, so this one's may not be real."]}, "run_times": {"this_property": ["r²SCAN single point with band energies, 13 runs (20 atoms, 324 k-points, spin-polarised): from 44 s (bands at 40 k-points) to 2.3 min (bands at 320 k-points) on 16 vCPUs, summing to 21 min.", "BoltzTraP2, band interpolation and Boltzmann transport, 5 runs (20 atoms, 30 bands): from 6 s (40 irreducible k-points) to 22 s (1,235 irreducible k-points) on 4 vCPUs (AMD EPYC), summing to 53 s.", "Together these used 5.8 vCPU-hours."]}}